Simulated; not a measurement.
{"formula": "TiMnGa4", "space_group": "P4/mmm", "property": "plasma frequency and Fermi velocity", "method": {"name": "r²SCAN", "program": "The DFT code and BoltzTraP2 26.3.1", "known_error": "In our tests on 28 metals, its plasma frequencies missed the measured ones by 13% in the median and were mostly too high, most of all in the magnets Fe and FeSn, at 1.7 and 2.6 times the measured."}, "notes": ["BoltzTraP2 interpolated the bands from 288 irreducible k-points. The sums over the Fermi surface are at 300 K, without spin–orbit coupling. The plasma frequency is Drude's, unscreened. All electrons are taken to have one mean free path λ, which isn't calculated. Correlations that make electrons heavier are left out.", "These are the figures of the magnetic order that is given, and can change much with that order.", "The remaining notes are on the crystal's structure and ground state.", "r²SCAN can give a metal moments that are too large, or that the real one lacks, and can choose the wrong order."], "caution": "Some of these results are doubtful; see the notes after them.", "values": {"plasma_frequency_eV": 1.2, "rms_fermi_velocity_1e5_m_per_s": 2.62, "resistivity_times_mean_free_path_1e-16_ohm_m2": 105, "lowest_plasma_frequency_eV": 1.06, "highest_plasma_frequency_eV": 1.44, "resistivity_times_mean_free_path_along_best_axis_1e-16_ohm_m2": 105, "resistivity_times_mean_free_path_along_worst_axis_1e-16_ohm_m2": 105}, "structure": {"cell": {"a": 4.398, "c": 5.368}, "sites": [["Ti", "1a", 0, 0, 0], ["Mn", "1b", 0, 0, 0.5], ["Ga", "4i", 0, 0.5, 0.2615]], "relaxed_in": "r²SCAN", "starting_structure": "a calculated one from the Alexandria database"}, "ground_state": {"method": "r²SCAN", "program": "dft", "energy_above_hull_meV_per_atom": 125, "magnetic_order": "antiferromagnetic"}, "notes_on_the_results": {"notes": ["The plasma frequency is 1.06 eV in the ab plane and 1.44 along c, with a root mean square of 1.20. On their own k-mesh, these sums have 0.14 states per eV and atom at the Fermi level.", "In this method it has few carriers, whose number rests on a slight overlap of the bands, so these figures are only rough."]}, "run_times": {"this_property": ["r²SCAN single point with band energies, 5 runs (12 atoms, 432 k-points, spin-polarised): from 19 s (bands at 50 k-points) to 40 s (bands at 320 k-points) on 16 vCPUs, summing to 2.4 min.", "BoltzTraP2, band interpolation and Boltzmann transport, 3 runs (12 atoms): from 4 s (8 bands, 50 irreducible k-points) to 5 s (10 bands, 288 irreducible k-points) on 4 vCPUs (AMD EPYC), summing to 13 s.", "Together these used 39 vCPU-minutes."]}}